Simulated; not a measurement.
{"formula": "SrTiN2", "space_group": "P4/nmm", "property": "band gap", "method": {"name": "HSE06, without phonons or spin–orbit coupling, but for the values that name the coupling", "program": "dft", "known_error": "In our tests on 150 semiconductors to which it gave 1 to 4 eV, HSE06 missed the measured gap by 0.3 eV on average, and was up to about 1 eV too narrow in ionic ones."}, "structure": {"origin_choice": 2, "cell": {"a": 3.879, "c": 7.706}, "sites": [["Sr", "2c", 0.25, 0.25, 0.3382], ["Ti", "2c", 0.25, 0.25, 0.9132], ["N", "2a", 0.75, 0.25, 0], ["N", "2c", 0.25, 0.25, 0.6765]], "relaxed_in": "r²SCAN", "starting_structure": "a calculated one from the Materials Project"}, "values": {"band_gap_eV": 1.96, "gap_type": "direct", "valence_top_at": "Γ", "conduction_bottom_at": "Γ", "least_direct_gap_eV": 1.96, "band_gap_with_spin_orbit_eV": 1.94}, "measured": ["Measured: band gap 1.63 eV (polycrystal, optical absorption edge)."], "ground_state": {"method": "r²SCAN", "program": "dft", "energy_above_hull_meV_per_atom": 0, "band_gap_eV": 1.18, "magnetic_order": "none"}, "notes_on_the_results": {"notes": ["The gap with spin–orbit coupling is HSE06's, less the 0.02 eV that the coupling takes from the gap in r²SCAN on this structure."]}, "run_times": {"this_property": ["HSE06 single point with band energies (8 atoms, 128 k-points, bands at 4 k-points): 24 s on 16 vCPUs (Intel Xeon).", "r²SCAN+SOC single point with band energies (8 atoms, 72 k-points, with a search for the band edges): 17 s on 16 vCPUs (AMD EPYC).", "Together these used 11 vCPU-minutes.", "Of these, the runs added for a study of the band edges with spin–orbit coupling used 4.5 vCPU-minutes."]}}